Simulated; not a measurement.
{"formula": "C2H3N3S", "space_group": "P2_1/c", "property": "Bader charges", "method": {"name": "r²SCAN+rVV10, with Bader's analysis of the density", "program": "our DFT code", "known_error": "In our tests on over 100 crystals, our DFT code's and VASP's mean charges of an element differed by 0.01 e in the median, and by about 0.3 e at most, in perchlorates, where our DFT code's match a calculation with all the electrons."}, "notes": ["Sites are numbered by element in the order of the structure's list, and are given only where an element's atoms differ by 0.05 e or more.", "A Bader charge is not an oxidation state: in a salt it's usually smaller, and in an alloy it also counts how the atoms share the space.", "Our own script averages the atoms' charges, and gives any maximum of the density on a bond between two like atoms of a non-metal or metalloid to those atoms.", "The remaining notes are on the crystal's structure and ground state.", "In a crystal of molecules, the gap in r²SCAN+rVV10 was typically 35 to 45% narrower than by G₀W₀ in our tests."], "structure": {"cell": {"a": 5.468, "b": 13.285, "c": 6.304, "beta": 122.04}, "sites": [["C", "4e", 0.1091, 0.1706, -0.0012], ["C", "4e", 0.3527, 0.5916, 0.679], ["H", "4e", 0.3048, 0.2093, 0.0433], ["H", "4e", 0.2665, 0.073, 0.4938], ["H", "4e", 0.3017, 0.0084, 0.7583], ["N", "4e", 0.078, 0.1231, 0.1624], ["N", "4e", 0.1838, 0.5783, 0.4339], ["N", "4e", 0.3827, 0.0546, 0.6794], ["S", "4e", 0.1895, 0.6639, 0.8025]], "relaxed_in": "r²SCAN+rVV10", "starting_structure": "a measured one from the Crystallography Open Database"}, "values": {"mean_charges_e": {"C": 0.77, "H": 0.38, "N": -0.98, "S": 0.25}, "charges_of_unlike_sites_e": {"C1": 0.46, "C2": 1.07, "H1": 0.13, "H2": 0.51, "H3": 0.51, "N1": -0.8, "N2": -0.77, "N3": -1.36}, "mean_basin_volumes_Å3": {"C": 8.3, "H": 3.8, "N": 14.6, "S": 25.1}}, "ground_state": {"method": "r²SCAN+rVV10", "program": "our DFT code", "energy_above_hull_meV_per_atom": 223, "magnetic_order": "none"}, "run_times": {"this_property": ["Our DFT code, r²SCAN+rVV10 single point with Bader charges (36 atoms, 96 k-points): 14 s on 16 vCPUs (AMD EPYC)."]}}